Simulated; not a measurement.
{"formula": "Ta3VCr7Al", "space_group": "P3m1", "property": "orbital make-up of the electronic states", "method": {"name": "r²SCAN, with Löwdin's projections of the states", "program": "our DFT code", "known_error": "In our tests on 61 crystals, our DFT code and VASP agreed within 0.05 eV on a centre and 1 point on a share nine times in ten, but another choice of orbitals often changes a share by 10 to 60% of itself, and typically moves a centre by 0.1 eV, or by 0.3 for an early metal's d and 0.7 for a metal's p."}, "notes": ["Our DFT code projects the states on free atoms' orbitals, made orthogonal by Löwdin's method, and our own script averages over energy, so counts and shares are approximate.", "A shell's centre is the mean energy of the middle 80% of its filled states, over all its element's atoms, and its marks are the means around their 10% and 90% points. Its count includes its share of the bonds, so a formally empty shell has one too.", "Energies are from the Fermi level, and states are counted down to −17 eV. A shell may have gaps between its marks, so its centre is a mean and needn't be a level. Weight in a distant band can pull a mark far out, and the centre too.", "Densities of states are of both spins, and are converged to about 5%, except beside narrow peaks and in dips. Those at the Fermi level are averaged over about 0.1 eV, so beside a steep edge they take in its tail.", "The rest of the states lies in shells that aren't named, such as most elements' outer s, or in no orbital, as between the atoms. Most metals' empty p shells aren't projected on, so their neighbours' counts and shares take in part of that weight.", "These states are calculated without spin–orbit coupling, which would split Ta 5d.", "The remaining notes are on the crystal's structure and ground state.", "r²SCAN puts the magnetic metals Cr, Fe and Co too low in energy beside many of their compounds, so one that has been made can seem unstable, most of all where that element is among its competing phases."], "values": {"filled_shells": {"Ta 5d": {"electrons_per_atom": 4.0, "centre_eV": -2.22, "lower_mark_eV": -4.2, "upper_mark_eV": -0.7}, "V 3d": {"electrons_per_atom": 3.9, "centre_eV": -1.59, "lower_mark_eV": -3.6, "upper_mark_eV": -0.4}, "Cr 3d": {"electrons_per_atom": 5.2, "centre_eV": -1.91, "lower_mark_eV": -3.8, "upper_mark_eV": -0.5}, "Al 3p": {"electrons_per_atom": 2.4, "centre_eV": -3.09, "lower_mark_eV": -5.3, "upper_mark_eV": -1.1}}, "states_at_the_fermi_level_per_eV_per_atom": 0.66, "mean_states_per_eV_per_atom_in_ranges_from_the_fermi_level": {"−1.5 to 0 eV": 1.19, "−0.3 to 0 eV": 0.84, "0 to 0.3 eV": 0.52, "0 to 1.5 eV": 0.98}, "shares_at_the_fermi_level_percent": {"Cr 3d": 68, "Ta 5d": 13, "V 3d": 7, "Al 3p": 2, "the rest": 10}, "states_at_the_fermi_level_per_eV_per_atom_of_its_element": {"Ta 5d": 0.34, "V 3d": 0.56, "Cr 3d": 0.78, "Al 3p": 0.12}}, "structure": {"cell": {"a": 4.855, "c": 7.98}, "sites": [["Ta", "1a", 0, 0, 0], ["Ta", "1a", 0, 0, 0.3786], ["Ta", "1b", "1/3", "2/3", 0.501], ["V", "1c", "2/3", "1/3", 0.9381], ["Cr", "1c", "2/3", "1/3", 0.4398], ["Cr", "3d", 0.496, 0.504, 0.1901], ["Cr", "3d", 0.8364, 0.1636, 0.6883], ["Al", "1b", "1/3", "2/3", 0.8739]], "relaxed_in": "r²SCAN", "starting_structure": "a calculated one, made by putting other elements into a structure from the Materials Project or the Crystallography Open Database and relaxing it with the learned potential PET-OMat"}, "ground_state": {"method": "r²SCAN", "program": "our DFT code", "energy_above_hull_meV_per_atom": 155, "magnetic_order": "none"}, "notes_on_the_results": {"notes": ["Within 1.5 eV of the Fermi level the density of states, per eV and atom and averaged over about 0.1 eV, is highest (2.02) at the lower end of that range. Within 1.5 eV of the Fermi level it is lowest (0.48) at +0.20 eV."]}, "run_times": {"this_property": ["Our DFT code, r²SCAN single point with density of states (12 atoms, 405 k-points, 2,304-point k-mesh for the density of states): 41 s on 16 vCPUs (AMD EPYC)."]}}